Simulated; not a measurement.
{"formula": "Ba2Au3Ga", "space_group": "Fmmm", "property": "orbital make-up of the electronic states", "method": {"name": "r²SCAN, with Löwdin's projections of the states", "program": "our DFT code", "known_error": "In our tests on 61 crystals, our DFT code and VASP agreed within 0.05 eV on a centre and 1 point on a share nine times in ten, but another choice of orbitals often changes a share by 10 to 60% of itself, and typically moves a centre by 0.1 eV, or by 0.3 for an early metal's d and 0.7 for a metal's p."}, "notes": ["Our DFT code projects the states on free atoms' orbitals, made orthogonal by Löwdin's method, and our own script averages over energy, so counts and shares are approximate.", "A shell's centre is the mean energy of the middle 80% of its filled states, over all its element's atoms, and its marks are the means around their 10% and 90% points. Its count includes its share of the bonds, so a formally empty shell has one too.", "Energies are from the Fermi level, and states are counted down to −12 eV, or −17 for Ba 5p, Ga 4s and Ga 4p. A shell may have gaps between its marks, so its centre is a mean and needn't be a level. Weight in a distant band can pull a mark far out, and the centre too.", "Densities of states are of both spins, and are converged to about 5%, except beside narrow peaks and in dips. Those at the Fermi level are averaged over about 0.1 eV, so beside a steep edge they take in its tail.", "The rest of the states lies in shells that aren't named, such as most elements' outer s, or in no orbital, as between the atoms. Most metals' empty p shells aren't projected on, so their neighbours' counts and shares take in part of that weight.", "The empty d shell of Ba is projected on for the shares, and not for the counts.", "The d shell of Ba is wide enough to take in part of the neighbours' states, so its weight at the Fermi level can be too high.", "These states are calculated without spin–orbit coupling, which would split Au 5d and Ba 5p."], "values": {"filled_shells": {"Ba 5p": {"electrons_per_atom": 6.0, "centre_eV": -13.85, "lower_mark_eV": -14.0, "upper_mark_eV": -13.5}, "Au 5d": {"electrons_per_atom": 9.8, "centre_eV": -4.52, "lower_mark_eV": -5.5, "upper_mark_eV": -3.5}, "Ga 4s": {"electrons_per_atom": 1.6, "centre_eV": -6.12, "lower_mark_eV": -7.7, "upper_mark_eV": -1.6}, "Ga 4p": {"electrons_per_atom": 2.6, "centre_eV": -2.32, "lower_mark_eV": -6.7, "upper_mark_eV": -0.2}}, "states_at_the_fermi_level_per_eV_per_atom": 0.66, "mean_states_per_eV_per_atom_in_ranges_from_the_fermi_level": {"−1.5 to 0 eV": 0.36, "−0.3 to 0 eV": 0.65, "0 to 0.3 eV": 0.65, "0 to 1.5 eV": 0.65}, "shares_at_the_fermi_level_percent": {"Ga 4p": 37, "Ba 5d": 33, "Au 5d": 6, "Ga 4s": 1, "the rest": 22}, "states_at_the_fermi_level_per_eV_per_atom_of_its_element": {"Ba 5d": 0.65, "Au 5d": 0.081, "Ga 4s": 0.058, "Ga 4p": 1.47}}, "structure": {"cell": {"a": 8.865, "b": 9.476, "c": 16.211}, "sites": [["Ba", "8f", 0.25, 0.25, 0.25], ["Ba", "8g", 0.2408, 0, 0], ["Au", "8i", 0, 0, 0.1734], ["Au", "16m", 0, 0.2361, 0.413], ["Ga", "8i", 0, 0, 0.3335]], "relaxed_in": "r²SCAN", "starting_structure": "a calculated one from the Alexandria database"}, "ground_state": {"method": "r²SCAN", "program": "our DFT code", "energy_above_hull_meV_per_atom": 44, "magnetic_order": "none"}, "notes_on_the_results": {"notes": ["Within 1.5 eV of the Fermi level the density of states, per eV and atom and averaged over about 0.1 eV, is highest (0.87) at +1.45 eV. Within 1.5 eV of the Fermi level it is lowest (0.19) at −1.10 eV.", "The remaining notes are on the crystal's structure and ground state.", "Another structure of this formula, one from Alexandria in space group Pmm2, lies 15 meV per atom below the crystal."]}, "run_times": {"this_property": ["Our DFT code, r²SCAN single point with density of states, 2 runs (12 atoms, 6×6×6 k-mesh, 11×11×11 k-mesh for the density of states): 1.9 to 2.5 min each on 16 vCPUs (Intel Xeon).", "Of these, the runs added for the analysis of the shells (methods run: r²SCAN) used 41 vCPU-minutes.", "Of these, the runs added for the analysis of the Fermi level (methods run: r²SCAN) used 31 vCPU-minutes.", "A calculation may also rest on runs that weren't added for it."]}}